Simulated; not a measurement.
{"formula": "CuNb2O6", "space_group": "P-1", "property": "dielectric response", "method": {"name": "r²SCAN finite displacements for the vibrations and the Born charges, by forces and Berry phases, and HSE06 perturbation theory for the electronic permittivity, at 0 K, in its magnetic order", "program": "dft", "known_error": "In our tests of this method on magnetic insulators in which HSE06 gave a value, most of them with a U, the electronic permittivity was typically 5% from the measured one (12 crystals, whose mean errors reached 10%), and the static one typically 7% (15, many measured at room temperature, whose mean errors reached 21%)."}, "notes": ["Perturbation theory here doesn't take r²SCAN with spin, so the electronic permittivity is HSE06's, on the same structure.", "The indices and the reflectance, at normal incidence, hold well below the gap and above the vibrations, and the polarisability is by Clausius and Mossotti's relation. A single permittivity is a mean over directions, and the single index and the reflectance follow from the mean electronic permittivity. The principal indices are listed lowest first, and the birefringence is their spread.", "Tensors have x along a and y in the plane of a and b, and a Born tensor is that of the atom at its site's listed position, with a row for each direction of the field. An element's sites are numbered in the structure's order.", "The listed frequencies are harmonic, at Γ and transverse, with each degenerate set given once. Stability away from Γ wasn't calculated.", "The remaining notes are on the crystal's structure and ground state.", "r²SCAN can choose the wrong magnetic order, or give one to a crystal that really has none."], "caution": "The crystal's structure or ground state is in some doubt; see the notes after the results.", "structure": {"cell": {"a": 3.849, "b": 5.148, "c": 6.534, "alpha": 66.04, "beta": 85.95, "gamma": 71.2}, "sites": [["Cu", "1a", 0, 0, 0], ["Nb", "2i", 0.1712, 0.636, 0.6416], ["O", "2i", 0.0152, 0.9746, 0.7085], ["O", "2i", 0.2442, 0.3052, 0.8974], ["O", "2i", 0.3134, 0.3937, 0.4263]], "relaxed_in": "r²SCAN", "starting_structure": "a calculated one from the Open Quantum Materials Database"}, "values": {"static_permittivity": 15.1, "electronic_permittivity": 4.45, "ionic_permittivity": 10.6, "refractive_index": 2.11, "principal_refractive_indices": [1.993, 2.08, 2.249], "birefringence": 0.256, "reflectance_below_the_gap": 0.127, "electronic_polarisability_Å3_per_formula_unit": 14.3, "static_permittivity_tensor": [[18.8, 2.4, -1.82], [2.4, 17.5, -2.21], [-1.82, -2.21, 8.93]], "electronic_permittivity_tensor": [[4.35, 0.25, -0.3], [0.25, 4.79, -0.26], [-0.3, -0.26, 4.22]], "born_charges_e": [{"site": "Cu", "mean": 2.22, "tensor": [[1.79, 0.45, -0.13], [0.72, 2.31, 0.63], [-0.41, -0.15, 2.55]]}, {"site": "Nb", "mean": 5.98, "tensor": [[6.52, 0.22, -0.63], [0.08, 6.56, -1.09], [-0.39, -0.32, 4.87]]}, {"site": "O1", "mean": -2.3, "tensor": [[-0.95, -0.16, -0.02], [0.05, -3.86, -0.13], [-0.11, -0.18, -2.09]]}, {"site": "O2", "mean": -2.0, "tensor": [[-1.39, -0.44, 0.49], [-0.53, -2.0, 1.45], [0.49, 1.32, -2.6]]}, {"site": "O3", "mean": -2.8, "tensor": [[-5.09, 0.16, 0.22], [0.04, -1.85, -0.55], [0.22, -0.74, -1.46]]}], "infrared_active_frequencies_cm-1": [125, 183, 204, 246, 295, 304, 363, 420, 475, 514, 686, 812], "permittivity_that_each_adds": [0.38, 1.67, 1.0, 0.95, 1.06, 1.11, 0.6, 0.14, 0.87, 1.73, 0.83, 0.27], "other_optical_frequencies_cm-1": [152, 157, 235, 244, 291, 301, 344, 436, 489, 659, 704, 865], "highest_polar_longitudinal_frequency_cm-1": 932}, "measured": ["Measured on CuNb2O6 (phase not stated): static permittivity 17.1 (ceramic, microwave frequency).", "Measured on CuNb2O6 (phase not stated): static permittivity 17.1 (ceramic, at microwave frequencies).", "Measured on CuNb2O6 (phase not stated): static permittivity 17.1 (ceramic, at 7.4 GHz)."], "ground_state": {"method": "r²SCAN", "program": "dft", "energy_above_hull_meV_per_atom": 31, "magnetic_order": "antiferromagnetic"}, "notes_on_the_results": {"notes": ["Of the 10.6 that the ions add to the mean permittivity, 1.73 comes from the vibration at 514 cm⁻¹ (kinetic energy 93% O), 1.67 from that at 183 cm⁻¹ (44% O, 37% Cu and 20% Nb) and 1.11 from that at 304 cm⁻¹ (57% O, 25% Cu and 18% Nb). The lowest vibration that adds 0.1 or more is at 125 cm⁻¹ (72% Cu and 23% Nb), and adds 0.38. The polar vibrations' mean frequency, weighted by what each adds and taken over inverse squares, is 261 cm⁻¹.", "The lowest optical vibration's kinetic energy is 72% Cu and 23% Nb, and the highest one's 91% O.", "The structure's symmetry forbids piezoelectricity.", "For comparison, the crystal was relaxed again and calculated wholly in PBEsol, with a U of 7 eV on Cu. Its volume there is 0.4% smaller. Its gap on the k-mesh is then 1.95 eV. That gives a mean electronic permittivity of 5.41 and a static one of 16.3, with the lowest vibration at 116 cm⁻¹. That relaxation, and any run in PBEsol with phonons or Berry phases, count in this record's times, but not in its values.", "The remaining notes are on the crystal's structure and ground state.", "Another structure of this formula, a measured one (COD 1006090) in space group P2_1/c, lies 29 meV per atom below the crystal.", "A non-collinear magnetic order, of which none was calculated, is likely to be lower.", "Without a U, the gap in r²SCAN of a compound with moments on an open d shell can be several times too narrow."]}, "run_times": {"this_property": ["r²SCAN finite-difference Γ-point phonons with their ground state (18 atoms, 80 k-points, spin-polarised): 4.5 min on 16 vCPUs (AMD EPYC).", "r²SCAN single point with Berry-phase polarisation, 28 runs (18 atoms, 144 k-points, spin-polarised): 10 to 33 s each on 16 vCPUs (AMD EPYC), summing to 12 min.", "HSE06 single point (18 atoms, 24 k-points, spin-polarised): 25 s on 16 vCPUs (AMD EPYC).", "HSE06 DFPT permittivity and Born charges with their ground state (18 atoms, 24 k-points, further k-points of its own for the field's response, spin-polarised): 3.5 min on 32 vCPUs (AMD EPYC).", "PBEsol+U single point, 4 runs (18 atoms, spin-polarised): from 8 s (30 k-points, light settings) to 11 s (40 k-points) on 4 vCPUs (AMD EPYC), summing to 39 s.", "PBEsol+U single point (18 atoms, 196 k-points, spin-polarised): 20 s on 16 vCPUs (AMD EPYC).", "PBEsol+U search for the lowest filling of the orbitals, 2 runs (18 atoms, 12 k-points, spin-polarised, light settings): 5 to 13 s each on 4 vCPUs (AMD EPYC).", "PBEsol+U relaxation (18 atoms, 40 k-points, spin-polarised, 7 steps): 13 s on 16 vCPUs (AMD EPYC).", "PBEsol+U single point with band energies, 3 runs (18 atoms, 196 k-points, spin-polarised): from 18 s (bands at 30 k-points) to 27 s (bands at 164 k-points) on 16 vCPUs (AMD EPYC), summing to 66 s.", "PBEsol+U DFPT Γ-point phonons, permittivity and Born charges with their ground state (18 atoms, 80 k-points, further k-points of its own for the field's response, spin-polarised): 1.9 min on 16 vCPUs (AMD EPYC).", "Together these used 7.5 vCPU-hours."]}}